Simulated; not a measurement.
{"formula": "ZnTe", "space_group": "P6_3mc", "property": "point defect", "of": {"defect": "interstitial H"}, "method": {"name": "r²SCAN+rVV10 supercell at one k-point, searched from several starting structures in PBEsol, corrected for its size, and set against HSE06's band edges", "program": "VASP 6.6.1, with our DFT code for the band edges and the permittivity, and pydefect 0.10.1 for the correction", "known_error": "Hydrogen's levels were 0.07 eV from measured ones on average in eight semiconductors; formation energies were 0.5 eV off for Schottky and Frenkel pairs, nearly all in halides, and a like calculation of neutral oxygen vacancies was 0.8 eV off."}, "notes": ["Charges from +1 to −3 were calculated, in a supercell of 48 atoms whose images lie 11.1 Å apart. There, at one mean-value k-point, away from Γ, VASP relaxed 19 defect structures with PBEsol, and then, with r²SCAN+rVV10, the best at each charge that the defect held. A relaxation stops, often at its first step in the second functional, once it is predicted to gain under 4 meV more in the first or 8 meV in the second, and that gain is counted. One that runs out of steps may have up to 50 meV left. The size correction (after Kumagai and Oba) uses a static permittivity of 9.8 to 10.3 by axis.", "H₂ is taken as no richer than at 1000 K and 1 bar, and all else is at 0 K.", "Only the nearest neighbours are listed, so longer bonds may be left out.", "The remaining notes are on the crystal's structure and ground state.", "A real form can lie above another if it is made at high pressure or temperature. DFT can also misrank two forms, as r²SCAN puts rutile above anatase, and hcp Co above bcc.", "The gap in r²SCAN+rVV10 is typically 20 to 30% too narrow, by our tests.", "With spin–orbit coupling a gap in r²SCAN+rVV10 is usually too narrow, so it needn't be nearer the real one than the gap without."], "structure": {"cell": {"a": 4.288, "c": 7.065}, "sites": [["Zn", "2b", "1/3", "2/3", 0], ["Te", "2b", "1/3", "2/3", 0.3732]], "relaxed_in": "r²SCAN+rVV10", "starting_structure": "a measured one from the Crystallography Open Database"}, "values": {"host_band_gap_eV": 2.34, "stable_charges": [1, -1], "transition_levels": [{"charges": "+1/-1", "above_valence_band_eV": 0.88, "below_conduction_band_eV": 1.46}], "formation_energy_with_fermi_level_at_valence_band_top_eV": {"+1": 1.38, "-1": 3.15, "-2": 6.43, "-3": 8.58}, "formation_energy_with_fermi_level_in_mid_gap_eV": 1.97, "growth_for_these_energies": {"favours_the_defect": "most", "chemical_potentials_from_elements_at_0_K_eV": {"H": -0.71}, "in_equilibrium_with": ["H₂ gas at 1000 K and 1 bar"]}}, "ground_state": {"method": "r²SCAN+rVV10", "program": "our DFT code", "energy_above_hull_meV_per_atom": 6, "magnetic_order": "none"}, "notes_on_the_results": {"notes": ["Aligned by the mean electrostatic potential, HSE06's valence-band top lies 0.25 eV below r²SCAN+rVV10's, and its conduction-band bottom 0.22 eV above r²SCAN+rVV10's, whose gap is 1.88 eV with the supercell's settings. These values leave out spin–orbit coupling, which narrows the ground state's gap by 0.28 eV. Unless it is said below, a deep level stays put while those edges move, so its depth changes by that edge's shift.", "The level (+1/−1) takes more than one electron at once (negative U), and there the charge 0 lies 0.32 eV higher with its hole self-trapped (and its self-interaction taken out).", "At a charge of +1, it has 1 Te at 1.70 Å and 1 Zn at 1.95 Å. At a charge of −1, it has 2 Zn at 1.69 to 1.73 Å, and 2 Zn atoms have moved 0.8 to 0.9 Å towards it.", "At a charge of −3 it or the atoms near it can rearrange, but the best such structure that was found misses being stable by 0.75 eV where it comes nearest: it has 2 Zn at 1.61 to 1.76 Å, and one Zn atom has moved 1.4 Å towards it.", "The following capture's numbers are only for information, and aren't settled, since one of its two states is never stable. At a charge of 0 the defect can capture an electron from the conduction-band bottom, which frees 1.78 eV. The atoms then move, by 9.7 amu^½ Å in mass-weighted distance, and give 0.82 eV to phonons, so the emission peaks at 0.96 eV. Of that relaxation, 0.09 eV is the correction for the cell's size, mostly for the ions' polarisation beyond it. The motion and its forces are only those within the cell. By the forces that set off that motion, the phonons' mean energy is 20 meV, and so the Huang–Rhys factor is 42. That makes the band 0.30 eV wide at half its height in the cold, and 0.50 eV at 300 K. The two states' parabolas cross 0.28 eV up, which is the classical barrier to capture without light. Any error in HSE06's gap passes into these energies. This capture is at the level (0/−1), 0.56 eV above the valence-band top and 1.78 eV below the conduction-band bottom. That isn't among the levels above, since the state at a charge of 0 misses being stable by 0.32 eV where it comes nearest. In that state the hole traps itself. 27% of its orbital is on one H, with 15% on one Zn and 29% in all on three Te nearby. The H's 2 bonds to Zn, of 1.69 to 1.73 Å, change by between −0.04 and +1.21 Å. The H moves 0.66 Å relative to those neighbours.", "With the Fermi level at the valence-band top, the formation energy is 2.58 eV at a charge of 0. By these runs that charge is never stable.", "The remaining notes are on the crystal's structure and ground state.", "The crystal lies 6 meV per atom above another structure of this formula, a measured one (COD 1540181) in space group F-43m."]}, "run_times": {"this_property": ["Our DFT code, r²SCAN single point, 2 runs (4 atoms): 5 s (108 k-points) and 8 s (486 k-points) on 4 vCPUs (AMD EPYC).", "Our DFT code, r²SCAN single point with band energies, 3 runs (4 atoms): from 5 s (108 k-points, bands at 3 k-points) to 9 s (108 k-points, bands at 64 k-points) on 4 vCPUs (AMD EPYC), summing to 21 s.", "Our DFT code, HSE06 single point with band energies (4 atoms, 108 k-points, bands at 2 k-points): 36 s on 16 vCPUs (AMD EPYC).", "Our DFT code, r²SCAN DFPT Γ-point phonons, permittivity and Born charges with their ground state (4 atoms, 196 k-points, 600-point k-mesh for the density and further k-points of its own for the field's response): 79 s on 4 vCPUs (AMD EPYC).", "pydefect, finite-size charge corrections, 28 runs: 2 to 4 s each on 4 vCPUs, summing to 68 s.", "Its runs, timed or not, include those on the perfect crystal, and any on an element, but not those behind its hull of competing phases."]}}